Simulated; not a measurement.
{"formula": "Ce2Np2S7", "space_group": "Imm2", "property": "relaxed structure and formation energy", "method": {"name": "r²SCAN", "program": "dft", "known_error": "On compounds of Pa to Cm in our tests, with or without rVV10, it missed over 50 measured formation enthalpies by 0.07 to 0.08 eV per atom and 147 volumes by 2.2% on average."}, "notes": ["A learned potential took the relaxation's first steps, and DFT finished it. No distortion of lower symmetry was looked for, except any that an order of spins or orbitals brings, so the crystal may be unstable against one.", "The values with spin–orbit coupling rest on a further run, with no atom moved and the spins started along c. All the others leave it out. With Pa to Cm we haven't tested the coupling's effect on the formation energy against measurement, and it can differ much between functionals and between programs.", "The hull is built from a list of measured and predicted phases of these elements, in the same method. Most of those were relaxed by a learned potential and then loosely by DFT, which in a few left the potential's cell as it was.", "In our tests the cohesive energies of Th to Cm missed by up to 1 eV per atom.", "The states at the Fermi level are averaged over about 0.1 eV.", "A label such as Np1 counts that element's sites, in the structure's order.", "The formation energy is relative to fcc Ce, α-Np and orthorhombic S₈.", "Our list of phases has no other structure of this formula, so none was compared.", "r²SCAN leaves the 4f electron of trivalent Ce at the Fermi level, which can make an insulator a metal. A partly filled 4f shell has several states in r²SCAN, and a calculation can end in one that is up to 0.1 eV per atom above the lowest.", "A partly filled 5f shell has several states in r²SCAN, and a calculation can end in one that is up to 0.1 eV per atom above the lowest, with another gap and another ranking of the magnetic orders.", "The moments on neptunium are the spins alone, without the orbital moment, which opposes the spin and is usually as large or larger. The real moments on neptunium, and their order, may be quite different, or they may vanish.", "Neptunium has no stable isotope, so this crystal is radioactive.", "r²SCAN puts the filled 5f levels of neptunium too high and the empty ones too low, which can close a gap, and then makes its magnetic order unreliable.", "r²SCAN can give a metal moments that are too large, or that the real one lacks, and can choose the wrong order.", "The moment on Ce is the spin alone, without the orbital moment, which opposes the spin and is usually larger."], "caution": "Some of these results are doubtful; see the notes after them.", "structure": {"cell": {"a": 4.063, "b": 14.102, "c": 8.636}, "sites": [["Ce", "4d", 0, 0.2428, 0], ["Np", "2a", 0, 0, 0.2518], ["Np", "2b", 0, 0.5, 0.2114], ["S", "2a", 0, 0, 0.9339], ["S", "4d", 0, 0.1075, 0.5302], ["S", "4d", 0, 0.316, 0.3068], ["S", "4d", 0, 0.369, 0.7047]], "relaxed_in": "r²SCAN", "before_relaxation": {"source": "a calculated one from the Alexandria database", "left_out_as_compressed": true, "compared_with": "the relaxed cell, which is over 3% larger"}}, "values": {"formation_energy_eV_per_atom": -2.119, "energy_above_hull_meV_per_atom": 42, "cohesive_energy_eV_per_atom": 5.51, "band_gap_eV": 0.0, "states_at_fermi_level_per_eV_per_atom": 0.77, "unenhanced_sommerfeld_coefficient_mJ_per_K2_per_mol_of_atoms": 1.81, "density_g_per_cm3": 6.57, "volume_Å3_per_atom": 22.49, "magnetic_order": "ferromagnetic", "kind_of_order_is_decided_in_this_method": false, "net_moment_μB_per_formula_unit": 8.0, "formation_energy_with_spin_orbit_eV_per_atom": -2.104, "band_gap_with_spin_orbit_eV": 0.0, "states_at_fermi_level_with_spin_orbit_per_eV_per_atom": 0.8, "dimensions_of_bonding": 3, "is_polar": true, "nearest_neighbours_Å": {"Np–S": 2.72, "Ce–S": 2.76}, "neighbours": {"Ce": "9 S at 2.76 to 3.47 Å", "Np1": "7 S (1 at 2.75, 4 at 2.78 and 2 at 2.84 Å)", "Np2": "8 S (2 at 2.72, 2 at 2.80 and 4 at 2.98 Å)", "S1": "3 Np (1 at 2.75 and 2 at 2.80 Å) and 2 Ce at 3.47 Å", "S2": "3 Np (1 at 2.84 and 2 at 2.98 Å) and 2 Ce at 2.94 Å", "S3": "1 Np at 2.72 Å and 3 Ce (2 at 2.76 and 1 at 2.84 Å)", "S4": "2 Np at 2.78 Å (94° apart) and 3 Ce (1 at 3.11 and 2 at 3.12 Å)"}, "lowest_mixture_of_other_formulas": [{"formula": "Ce2NpS5", "space_group": "Pnma", "share_of_atoms": 0.727, "formation_energy_eV_per_atom": -2.264, "structure_is_by_analogy": true}, {"formula": "Np3S5", "space_group": "Pnma", "share_of_atoms": 0.182, "formation_energy_eV_per_atom": -2.105, "structure_is_from": "the Materials Project"}, {"formula": "NpS3", "space_group": "P2_1/m", "share_of_atoms": 0.091, "formation_energy_eV_per_atom": -1.451, "structure_is_by_analogy": true}], "energy_above_that_mixture_meV_per_atom": 42}, "notes_on_the_results": {"notes": ["Through its 9 S, Ce shares faces with 2 Ce and 2 Np, edges with 4 Ce and 4 Np, and corners with 1 Ce and 4 Np. Through its 7 S, Np1 shares faces with 2 Ce, edges with 4 Ce and 4 Np, and corners with 4 Ce and 2 Np. Through its 8 S, Np2 shares faces with 2 Ce and 2 Np, edges with 4 Ce and 2 Np, and corners with 4 Ce and 2 Np.", "The magnetic order is undecided, since the lowest states are too close to rank with confidence.", "Relaxing the crystal in its magnetic order failed or led to another order, so its structure is not its own minimum.", "A distortion to a lower symmetry strains the crystal by up to 0.3% and shifts atoms by up to 0.03 Å, which is averaged out in the structure that is given. Before that averaging, half of Ce has 9 S at 2.75 to 3.50 Å and half has 9 S at 2.76 to 3.44 Å; Np1 has 7 S at 2.75 to 2.87 Å; Np2 has 8 S at 2.71 to 3.00 Å."]}, "run_times": {"relaxation_and_ground_state": ["The learned potential PET-OMat, first guess at the structure, which DFT may not use (11 atoms): 10 s on 4 vCPUs (AMD EPYC).", "r²SCAN single point (11 atoms, 48 k-points, spin-polarised): 2.6 min on 4 vCPUs (Intel Xeon).", "r²SCAN single point, 30 runs (spin-polarised): from 63 s (11 atoms, 225 k-points, light settings) to 36 min (22 atoms, 144 k-points, light settings) on 16 vCPUs, summing to 3.7 h.", "r²SCAN single point, 2 runs (22 atoms, 288 k-points, spin-polarised): 14 to 19 min each on 32 vCPUs.", "r²SCAN relaxation, 4 runs (spin-polarised): from 2.5 min (11 atoms, 189 k-points, 2 steps) to 2.0 h (22 atoms, 288 k-points, 10 steps) on 16 vCPUs (Intel Xeon), summing to 2.5 h.", "r²SCAN relaxation, 5 runs (22 atoms, spin-polarised): from 41 min (108 k-points, 9 steps) to 2.1 h (288 k-points, 6 steps) on 32 vCPUs (Intel Xeon), summing to 6.3 h.", "r²SCAN single point, with its SCF unconverged (22 atoms, 144 k-points, spin-polarised, light settings): 8.9 min on 16 vCPUs (Intel Xeon).", "r²SCAN relaxation, with its SCF unconverged, 4 runs (22 atoms, spin-polarised): from 6.0 min (108 k-points) to 38 min (288 k-points) on 16 vCPUs (Intel Xeon), summing to 81 min.", "r²SCAN relaxation, stopped by an error (22 atoms, 108 k-points, spin-polarised): 8.3 min on 16 vCPUs (Intel Xeon).", "r²SCAN single point with band energies, 2 runs (11 atoms, 360 k-points, spin-polarised): 5.9 min (bands at 21 k-points) and 18 min (bands at 258 k-points) on 16 vCPUs.", "r²SCAN single point with density of states (11 atoms, 96 k-points, 768-point k-mesh for the density of states, spin-polarised): 5.6 min on 16 vCPUs (Intel Xeon).", "r²SCAN+SOC single point with density of states, with its SCF unconverged (11 atoms, 96 k-points, 768-point k-mesh for the density of states): 18 min on 16 vCPUs (AMD EPYC).", "r²SCAN+SOC single point with density of states (11 atoms, 96 k-points, 768-point k-mesh for the density of states): 14 min on 32 vCPUs (AMD EPYC).", "Together these used 365 vCPU-hours."]}}